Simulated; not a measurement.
{"formula": "CaHfPd6", "space_group": "P4/mmm", "property": "orbital make-up of the electronic states", "method": {"name": "r²SCAN, with Löwdin's projections of the states", "program": "our DFT code", "known_error": "In our tests on 61 crystals, our DFT code and VASP agreed within 0.05 eV on a centre and 1 point on a share nine times in ten, but another choice of orbitals often changes a share by 10 to 60% of itself, and typically moves a centre by 0.1 eV, or by 0.3 for an early metal's d and 0.7 for a metal's p."}, "notes": ["Our DFT code projects the states on free atoms' orbitals, made orthogonal by Löwdin's method, and our own script averages over energy, so counts and shares are approximate.", "A shell's centre is the mean energy of the middle 80% of its filled states, over all its element's atoms, and its marks are the means around their 10% and 90% points. Its count includes its share of the bonds, so a formally empty shell has one too.", "Energies are from the Fermi level, and states are counted down to −12 eV, or −17 for Hf 5d. A shell may have gaps between its marks, so its centre is a mean and needn't be a level. Weight in a distant band can pull a mark far out, and the centre too.", "Densities of states are of both spins, and are converged to about 5%, except beside narrow peaks and in dips. Those at the Fermi level are averaged over about 0.1 eV, so beside a steep edge they take in its tail.", "The rest of the states lies in shells that aren't named, such as most elements' outer s, or in no orbital, as between the atoms. Most metals' empty p shells aren't projected on, so their neighbours' counts and shares take in part of that weight.", "The empty d shell of Ca is projected on for the shares, and not for the counts.", "The d shell of Ca is wide enough to take in part of the neighbours' states, so its weight at the Fermi level can be too high.", "These states are calculated without spin–orbit coupling, which would split Hf 5d."], "structure": {"cell": {"a": 4.037, "c": 8.076}, "sites": [["Ca", "1a", 0, 0, 0], ["Hf", "1b", 0, 0, 0.5], ["Pd", "1c", 0.5, 0.5, 0], ["Pd", "1d", 0.5, 0.5, 0.5], ["Pd", "4i", 0, 0.5, 0.264]], "relaxed_in": "r²SCAN", "starting_structure": "a calculated one, made by putting other elements into a structure from the Materials Project or the Crystallography Open Database and relaxing it with the learned potential PET-OMat"}, "values": {"filled_shells": {"Hf 5d": {"electrons_per_atom": 2.7, "centre_eV": -3.14, "lower_mark_eV": -4.8, "upper_mark_eV": -0.7}, "Pd 4d": {"electrons_per_atom": 9.4, "centre_eV": -2.61, "lower_mark_eV": -4.3, "upper_mark_eV": -0.9}}, "states_at_the_fermi_level_per_eV_per_atom": 0.41, "mean_states_per_eV_per_atom_in_ranges_from_the_fermi_level": {"−1.5 to 0 eV": 1.09, "−0.3 to 0 eV": 0.73, "0 to 0.3 eV": 0.26, "0 to 1.5 eV": 0.15}, "shares_at_the_fermi_level_percent": {"Pd 4d": 56, "Hf 5d": 11, "Ca 3d": 6, "the rest": 27}, "states_at_the_fermi_level_per_eV_per_atom_of_its_element": {"Ca 3d": 0.2, "Hf 5d": 0.37, "Pd 4d": 0.3}}, "ground_state": {"method": "r²SCAN", "program": "our DFT code", "energy_above_hull_meV_per_atom": 7, "magnetic_order": "none"}, "notes_on_the_results": {"notes": ["Within 1.5 eV of the Fermi level the density of states, per eV and atom and averaged over about 0.1 eV, is highest (2.10) at the lower end of that range. Within 1.5 eV of the Fermi level it is lowest (0.046) at +1.40 eV."]}, "run_times": {"this_property": ["Our DFT code, r²SCAN single point with density of states, 2 runs (8 atoms, 405 k-points, 2,048-point k-mesh for the density of states): 41 to 54 s each on 4 vCPUs (AMD EPYC).", "Of these, the runs added for the analysis of the shells (methods run: r²SCAN) used 2.7 vCPU-minutes.", "Of these, the runs added for the analysis of the Fermi level (methods run: r²SCAN) used 3.6 vCPU-minutes.", "A calculation may also rest on runs that weren't added for it."]}}